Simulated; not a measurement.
{"material": "β-AlIn₀.₂₅Ga₀.₇₅O₃/β-Al₀.₂₅Ga₁.₇₅O₃ on β-AlIn₀.₂₅Ga₀.₇₅O₃(010)", "family": "junctions of β-Ga₂O₃'s alloys", "design": {"substrate": "beta-AlIn0.25Ga0.75O3", "face": "010", "first": "beta-AlIn0.25Ga0.75O3", "second": "beta-Al0.25Ga1.75O3"}, "junction": "β-AlIn₀.₂₅Ga₀.₇₅O₃/β-Al₀.₂₅Ga₁.₇₅O₃ on β-AlIn₀.₂₅Ga₀.₇₅O₃(010)", "structure": "β-gallia", "substrate": "β-AlIn₀.₂₅Ga₀.₇₅O₃", "face": "(010)", "method": {"program": "dft", "version": "0.2.0 for most permittivities and relaxations of superlattices", "settings": "PAW at 520 eV. Each layer is relaxed in r²SCAN as a strained bulk crystal. Its band edges are those of a dielectric-dependent hybrid, which is PBE0 with its share of exact exchange set once to the inverse of the layer's electronic permittivity in r²SCAN. r²SCAN adds the shifts from a finer k-mesh and from spin–orbit coupling. The potentials at the atoms of an r²SCAN superlattice line up the two layers, whose middles are held while the interfaces relax, and the barriers are the mean of its two interfaces'."}, "check_against_measurements": {"summary": "The barrier for electrons was compared with 10 measured junctions of β-(Al,Ga)₂O₃ on β-Ga₂O₃ (Bhuiyan et al., 2020, 2021 and 2023; Wakabayashi et al., 2018), each a valence offset from photoemission plus measured gaps, with up to 52% Al, which was rounded to eighths. Its mean error was 0.07 eV in a value and 0.12 eV in a change between two junctions, but nine of the ten come from one laboratory and are uncertain by 0.15 to 0.2 eV, and four are on (100), which isn't offered here since its calculated value depends by up to 0.2 eV on where the alloy's cell is cut. The barrier for holes, on which the type of alignment rests, failed its check, and the face's effect, alloys with In or more Al, other substrates and the gaps are unchecked.", "properties": {"barrier for electrons": {"bar": "met", "least_change_taken_as_resolved": "0.2 eV"}}, "failed": {"barrier for holes": "an error in a change of 0.133 eV, against a bar of 0.06 and 0.125 for predicting no change"}}, "warnings": "An alloy is one small ordered cell, the interfaces are undoped, and the atoms don't vibrate. Whether a layer could be grown, or would relax its strain, separate or take another structure, is untested.", "definitions": "The barrier for electrons is the second layer's conduction edge less the first's, and that for holes is the first's valence edge less the second's. Of the four methods, the last is the result, and the only one that the check against measurements speaks of. The substrate only sets the lattice in the plane. Strain is positive under tension, against a lattice that in an alloy is interpolated linearly between calculated ones.", "barriers_from_the_first_layer_into_the_second_eV": {"r²SCAN": {"electrons": -0.33, "holes": 0.05}, "HSE06": {"electrons": -0.275, "holes": 0.028}, "dielectric-dependent hybrid": {"electrons": -0.355, "holes": -0.123}, "that hybrid with spin–orbit coupling": {"electrons": -0.355, "holes": -0.123}}, "calculated_alignment": "straddling (type I)", "layers": [{"material": "β-AlIn₀.₂₅Ga₀.₇₅O₃", "is_an_ordered_model_of_an_alloy": true, "strains_along_the_cell_vectors_in_the_plane_percent": [0.0, 0.0], "principal_strains_in_the_plane_percent": [0.0, 0.0], "strain_along_the_growth_percent": -0.3, "mean_bonds_A": {"In–O": 2.127, "Al–O": 1.948, "Ga–O in tetrahedra": 1.837, "Al–O in tetrahedra": 1.793}, "electronic_permittivity_r2scan": 3.39, "share_of_exact_exchange": 0.295, "orbitals_of_the_edges_r2scan": {"valence": {"O 2p": 0.98, "Al 3p": 0.007}, "conduction": {"O 2s": 0.287, "O 2p": 0.093, "In 5s": 0.165, "Al 3s": 0.136, "Al 3p": 0.008, "Ga 4s": 0.297, "Ga 4p": 0.012}}, "gap_eV": {"r²SCAN": 3.497, "HSE06": 4.606, "dielectric-dependent hybrid": 5.796, "that hybrid with spin–orbit coupling": 5.796}, "structure_before_relaxing_A": {"symbols": ["O", "O", "O", "O", "O", "O", "O", "O", "O", "O", "O", "O", "In", "Al", "Al", "Al", "Ga", "Al", "Ga", "Ga"], "cell": [[5.767, 0.0, 0.0], [-2.839253, 11.878384, 0.0], [0.0, 0.0, 3.021]], "positions": [[0.165893, 1.959933, 0.0], [2.75563, 2.05496, 0.0], [0.07385, 5.891679, 0.0], [2.853898, 5.986706, 0.0], [0.172117, 9.823424, 0.0], [2.761854, 9.918451, 0.0], [4.273524, 0.047514, 1.5105], [1.591743, 3.884232, 1.5105], [4.18148, 3.979259, 1.5105], [-1.253733, 7.899126, 1.5105], [1.336004, 7.994153, 1.5105], [-1.345777, 11.830871, 1.5105], [2.990816, 4.038651, 0.0], [-0.063069, 7.839734, 0.0], [1.356558, 1.900541, 1.5105], [1.57119, 9.977843, 1.5105], [4.329232, 1.069055, 0.0], [-1.401485, 10.80933, 0.0], [0.018141, 4.870138, 1.5105], [2.909606, 7.008247, 1.5105]]}, "structure_after_relaxing_A": {"symbols": ["O", "O", "O", "O", "O", "O", "O", "O", "O", "O", "O", "O", "In", "Al", "Al", "Al", "Ga", "Al", "Ga", "Ga"], "cell": [[5.767, 0.0, 0.0], [-2.839253, 11.878384, 0.0], [0.0, 0.0, 3.011911]], "positions": [[0.17774, 1.760923, 0.0], [2.657158, 1.869027, 0.0], [0.135324, 6.05225, 0.0], [2.897963, 6.174111, 0.0], [0.14248, 9.848016, 0.0], [2.740309, 9.961091, 0.0], [4.241744, -0.058562, 1.505956], [1.449574, 3.752887, 1.505956], [4.366775, 3.938039, 1.505956], [-1.149983, 7.970535, 1.505956], [1.329035, 8.120868, 1.505956], [-1.397208, 11.716723, 1.505956], [2.956943, 4.051447, 0.0], [-0.007329, 7.940137, 0.0], [1.304517, 1.725999, 1.505956], [1.546488, 10.00626, 1.505956], [4.294578, 0.975095, 0.0], [-1.430703, 10.770304, 0.0], [0.063446, 4.992491, 1.505956], [2.958625, 7.216202, 1.505956]]}}, {"material": "β-Al₀.₂₅Ga₁.₇₅O₃", "is_an_ordered_model_of_an_alloy": true, "strains_along_the_cell_vectors_in_the_plane_percent": [-0.31, 0.12], "principal_strains_in_the_plane_percent": [-0.43, 0.41], "strain_along_the_growth_percent": -0.22, "mean_bonds_A": {"Al–O": 1.942, "Ga–O": 1.993, "Ga–O in tetrahedra": 1.842}, "electronic_permittivity_r2scan": 3.66, "share_of_exact_exchange": 0.273, "orbitals_of_the_edges_r2scan": {"valence": {"O 2p": 0.985, "Ga 4p": 0.006, "Ga 3d": 0.006}, "conduction": {"O 2s": 0.315, "O 2p": 0.027, "Al 3s": 0.039, "Ga 4s": 0.607, "Ga 4p": 0.012}}, "gap_eV": {"r²SCAN": 3.217, "HSE06": 4.358, "dielectric-dependent hybrid": 5.317, "that hybrid with spin–orbit coupling": 5.318}, "structure_before_relaxing_A": {"symbols": ["O", "O", "O", "O", "O", "O", "O", "O", "O", "O", "O", "O", "Al", "Ga", "Ga", "Ga", "Ga", "Ga", "Ga", "Ga"], "cell": [[5.767, 0.0, 0.0], [-2.839253, 11.878384, 0.0], [0.0, 0.0, 3.023187]], "positions": [[0.165893, 1.959933, 0.0], [2.75563, 2.05496, 0.0], [0.07385, 5.891679, 0.0], [2.853898, 5.986706, 0.0], [0.172117, 9.823424, 0.0], [2.761854, 9.918451, 0.0], [4.273524, 0.047514, 1.511593], [1.591743, 3.884232, 1.511593], [4.18148, 3.979259, 1.511593], [-1.253733, 7.899126, 1.511593], [1.336004, 7.994153, 1.511593], [-1.345777, 11.830871, 1.511593], [2.990816, 4.038651, 0.0], [-0.063069, 7.839734, 0.0], [1.356558, 1.900541, 1.511593], [1.57119, 9.977843, 1.511593], [4.329232, 1.069055, 0.0], [-1.401485, 10.80933, 0.0], [0.018141, 4.870138, 1.511593], [2.909606, 7.008247, 1.511593]]}, "structure_after_relaxing_A": {"symbols": ["O", "O", "O", "O", "O", "O", "O", "O", "O", "O", "O", "O", "Al", "Ga", "Ga", "Ga", "Ga", "Ga", "Ga", "Ga"], "cell": [[5.767, 0.0, 0.0], [-2.839253, 11.878384, 0.0], [0.0, 0.0, 3.016299]], "positions": [[0.166784, 1.995303, 0.0], [2.782406, 2.124598, 0.0], [0.058936, 5.875988, 0.0], [2.857175, 5.906859, 0.0], [0.169603, 9.812978, 0.0], [2.774917, 9.932423, 0.0], [4.28436, 0.052919, 1.50815], [1.625298, 3.904271, 1.50815], [4.128363, 4.003677, 1.50815], [-1.277253, 7.870191, 1.50815], [1.341458, 7.978352, 1.50815], [-1.340063, 11.867047, 1.50815], [2.977145, 4.049066, 0.0], [-0.063787, 7.804585, 0.0], [1.382886, 1.919927, 1.50815], [1.567356, 9.984094, 1.50815], [4.337154, 1.096054, 0.0], [-1.394794, 10.820959, 0.0], [-0.001752, 4.830823, 1.50815], [2.90128, 6.953729, 1.50815]]}}], "superlattice": {"thicknesses_A": {"β-Al₀.₂₅Ga₁.₇₅O₃": 10.6, "β-AlIn₀.₂₅Ga₀.₇₅O₃": 10.5}, "atoms_held": [2, 5, 9, 12, 16, 19, 22, 25, 29, 32, 36, 39, 44, 47, 50, 53, 58, 61, 64, 67, 71, 74, 78, 81, 85, 88, 93, 96, 100, 103, 107, 110, 113, 116, 121, 124, 127, 130, 135, 138], "structure_before_relaxing_A": {"symbols": ["O", "O", "O", "O", "O", "O", "O", "O", "O", "O", "O", "O", "O", "O", "O", "O", "O", "O", "O", "O", "O", "O", "O", "O", "O", "O", "O", "O", "O", "O", "O", "O", "O", "O", "O", "O", "O", "O", "O", "O", "O", "O", "Al", "Al", "Al", "Al", "Ga", "Ga", "Ga", "Ga", "Ga", "Ga", "Ga", "Ga", "Ga", "Ga", "Ga", "Ga", "Ga", "Ga", "Ga", "Ga", "Ga", "Ga", "Ga", "Ga", "Ga", "Ga", "Ga", "Ga", "O", "O", "O", "O", "O", "O", "O", "O", "O", "O", "O", "O", "O", "O", "O", "O", "O", "O", "O", "O", "O", "O", "O", "O", "O", "O", "O", "O", "O", "O", "O", "O", "O", "O", "O", "O", "O", "O", "O", "O", "O", "O", "In", "In", "In", "Al", "Al", "Al", "Al", "Al", "Al", "Al", "Al", "Al", "Al", "Al", "Ga", "Ga", "Ga", "Al", "Al", "Al", "Al", "Ga", "Ga", "Ga", "Ga", "Ga", "Ga", "Ga"], "cell": [[5.767, 0.0, 0.0], [-2.839253, 11.878384, 0.0], [0.0, 0.0, 21.098735]], "positions": [[0.166784, 1.995303, -0.0], [0.166784, 1.995303, 3.016299], [0.166784, 1.995303, 6.032598], [0.166784, 1.995303, 9.048897], [2.782406, 2.124598, 3.016299], [2.782406, 2.124598, 6.032598], [2.782406, 2.124598, 9.048897], [0.058936, 5.875988, -0.0], [0.058936, 5.875988, 3.016299], [0.058936, 5.875988, 6.032598], [0.058936, 5.875988, 9.048897], [2.857175, 5.906859, 3.016299], [2.857175, 5.906859, 6.032598], [2.857175, 5.906859, 9.048897], [0.169603, 9.812978, -0.0], [0.169603, 9.812978, 3.016299], [0.169603, 9.812978, 6.032598], [0.169603, 9.812978, 9.048897], [2.774917, 9.932423, 3.016299], [2.774917, 9.932423, 6.032598], [2.774917, 9.932423, 9.048897], [4.28436, 0.052919, 1.50815], [4.28436, 0.052919, 4.524449], [4.28436, 0.052919, 7.540748], [1.625298, 3.904271, 1.50815], [1.625298, 3.904271, 4.524449], [1.625298, 3.904271, 7.540748], [1.625298, 3.904271, 10.557047], [4.128363, 4.003677, 1.50815], [4.128363, 4.003677, 4.524449], [4.128363, 4.003677, 7.540748], [-1.277253, 7.870191, 1.50815], [-1.277253, 7.870191, 4.524449], [-1.277253, 7.870191, 7.540748], [-1.277253, 7.870191, 10.557047], [1.341458, 7.978352, 1.50815], [1.341458, 7.978352, 4.524449], [1.341458, 7.978352, 7.540748], [-1.340063, 11.867047, 1.50815], [-1.340063, 11.867047, 4.524449], [-1.340063, 11.867047, 7.540748], [-1.340063, 11.867047, 10.557047], [2.977145, 4.049066, -0.0], [2.977145, 4.049066, 3.016299], [2.977145, 4.049066, 6.032598], [2.977145, 4.049066, 9.048897], [-0.063787, 7.804585, 3.016299], [-0.063787, 7.804585, 6.032598], [-0.063787, 7.804585, 9.048897], [1.382886, 1.919927, 1.50815], [1.382886, 1.919927, 4.524449], [1.382886, 1.919927, 7.540748], [1.567356, 9.984094, 1.50815], [1.567356, 9.984094, 4.524449], [1.567356, 9.984094, 7.540748], [1.567356, 9.984094, 10.557047], [4.337154, 1.096054, -0.0], [4.337154, 1.096054, 3.016299], [4.337154, 1.096054, 6.032598], [4.337154, 1.096054, 9.048897], [-1.394794, 10.820959, 3.016299], [-1.394794, 10.820959, 6.032598], [-1.394794, 10.820959, 9.048897], [-0.001752, 4.830823, 1.50815], [-0.001752, 4.830823, 4.524449], [-0.001752, 4.830823, 7.540748], [2.90128, 6.953729, 1.50815], [2.90128, 6.953729, 4.524449], [2.90128, 6.953729, 7.540748], [2.90128, 6.953729, 10.557047], [0.17774, 1.760923, 12.063002], [0.17774, 1.760923, 15.074913], [0.17774, 1.760923, 18.086824], [2.657158, 1.869027, 12.063002], [2.657158, 1.869027, 15.074913], [2.657158, 1.869027, 18.086824], [2.657158, 1.869027, -0.0], [0.135324, 6.05225, 12.063002], [0.135324, 6.05225, 15.074913], [0.135324, 6.05225, 18.086824], [2.897963, 6.174111, 12.063002], [2.897963, 6.174111, 15.074913], [2.897963, 6.174111, 18.086824], [2.897963, 6.174111, -0.0], [0.14248, 9.848016, 12.063002], [0.14248, 9.848016, 15.074913], [0.14248, 9.848016, 18.086824], [2.740309, 9.961091, 12.063002], [2.740309, 9.961091, 15.074913], [2.740309, 9.961091, 18.086824], [2.740309, 9.961091, -0.0], [1.402491, 11.819822, 10.557047], [1.402491, 11.819822, 13.568958], [1.402491, 11.819822, 16.580869], [1.402491, 11.819822, 19.59278], [1.449574, 3.752887, 13.568958], [1.449574, 3.752887, 16.580869], [1.449574, 3.752887, 19.59278], [4.366775, 3.938039, 10.557047], [4.366775, 3.938039, 13.568958], [4.366775, 3.938039, 16.580869], [4.366775, 3.938039, 19.59278], [-1.149983, 7.970535, 13.568958], [-1.149983, 7.970535, 16.580869], [-1.149983, 7.970535, 19.59278], [1.329035, 8.120868, 10.557047], [1.329035, 8.120868, 13.568958], [1.329035, 8.120868, 16.580869], [1.329035, 8.120868, 19.59278], [-1.397208, 11.716723, 13.568958], [-1.397208, 11.716723, 16.580869], [-1.397208, 11.716723, 19.59278], [2.956943, 4.051447, 12.063002], [2.956943, 4.051447, 15.074913], [2.956943, 4.051447, 18.086824], [-0.007329, 7.940137, 12.063002], [-0.007329, 7.940137, 15.074913], [-0.007329, 7.940137, 18.086824], [-0.007329, 7.940137, -0.0], [1.304517, 1.725999, 10.557047], [1.304517, 1.725999, 13.568958], [1.304517, 1.725999, 16.580869], [1.304517, 1.725999, 19.59278], [1.546488, 10.00626, 13.568958], [1.546488, 10.00626, 16.580869], [1.546488, 10.00626, 19.59278], [4.294578, 0.975095, 12.063002], [4.294578, 0.975095, 15.074913], [4.294578, 0.975095, 18.086824], [-1.430703, 10.770304, 12.063002], [-1.430703, 10.770304, 15.074913], [-1.430703, 10.770304, 18.086824], [-1.430703, 10.770304, -0.0], [0.063446, 4.992491, 10.557047], [0.063446, 4.992491, 13.568958], [0.063446, 4.992491, 16.580869], [0.063446, 4.992491, 19.59278], [2.958625, 7.216202, 13.568958], [2.958625, 7.216202, 16.580869], [2.958625, 7.216202, 19.59278]]}, "structure_after_relaxing_A": {"symbols": ["O", "O", "O", "O", "O", "O", "O", "O", "O", "O", "O", "O", "O", "O", "O", "O", "O", "O", "O", "O", "O", "O", "O", "O", "O", "O", "O", "O", "O", "O", "O", "O", "O", "O", "O", "O", "O", "O", "O", "O", "O", "O", "Al", "Al", "Al", "Al", "Ga", "Ga", "Ga", "Ga", "Ga", "Ga", "Ga", "Ga", "Ga", "Ga", "Ga", "Ga", "Ga", "Ga", "Ga", "Ga", "Ga", "Ga", "Ga", "Ga", "Ga", "Ga", "Ga", "Ga", "O", "O", "O", "O", "O", "O", "O", "O", "O", "O", "O", "O", "O", "O", "O", "O", "O", "O", "O", "O", "O", "O", "O", "O", "O", "O", "O", "O", "O", "O", "O", "O", "O", "O", "O", "O", "O", "O", "O", "O", "O", "O", "In", "In", "In", "Al", "Al", "Al", "Al", "Al", "Al", "Al", "Al", "Al", "Al", "Al", "Ga", "Ga", "Ga", "Al", "Al", "Al", "Al", "Ga", "Ga", "Ga", "Ga", "Ga", "Ga", "Ga"], "cell": [[5.767, 0.0, 0.0], [-2.839253, 11.878384, 0.0], [0.0, 0.0, 21.098735]], "positions": [[0.190639, 1.861934, -0.068479], [0.179849, 1.95765, 2.991726], [0.166784, 1.995303, 6.032598], [0.208517, 1.872994, 9.109158], [2.776238, 2.116981, 2.997562], [2.782406, 2.124598, 6.032598], [2.755877, 2.076455, 9.088061], [0.086224, 6.002858, 0.031199], [0.059942, 5.892442, 3.020261], [0.058936, 5.875988, 6.032598], [0.086977, 5.9397, 9.015258], [2.852484, 5.923661, 2.999799], [2.857175, 5.906859, 6.032598], [2.855131, 5.93298, 9.073164], [0.115102, 9.810653, -0.043019], [0.167411, 9.809661, 3.011138], [0.169603, 9.812978, 6.032598], [0.170344, 9.825616, 9.041695], [2.770373, 9.930869, 2.999438], [2.774917, 9.932423, 6.032598], [2.777802, 9.909348, 9.067907], [4.263926, 0.042546, 1.509855], [4.28436, 0.052919, 4.524449], [4.289978, 0.053008, 7.536242], [1.606327, 3.894367, 1.500749], [1.625298, 3.904271, 4.524449], [1.615971, 3.894366, 7.539926], [1.538765, 3.803986, 10.417219], [4.128866, 4.01865, 1.535709], [4.128363, 4.003677, 4.524449], [4.127301, 4.000682, 7.512808], [-1.254643, 7.881132, 1.444478], [-1.277253, 7.870191, 4.524449], [-1.28545, 7.877926, 7.538491], [-1.222633, 7.92003, 10.606537], [1.331637, 8.005948, 1.43671], [1.341458, 7.978352, 4.524449], [1.341754, 7.989424, 7.540009], [-1.352245, 11.78567, 1.42159], [-1.340063, 11.867047, 4.524449], [-1.337185, 11.847657, 7.55171], [-1.369917, 11.810193, 10.635806], [2.95157, 4.037777, 0.065501], [2.970074, 4.050346, 3.021887], [2.977145, 4.049066, 6.032598], [2.954519, 4.03107, 8.982764], [-0.076712, 7.82467, 2.997964], [-0.063787, 7.804585, 6.032598], [-0.069629, 7.855733, 9.048274], [1.371595, 1.862205, 1.465873], [1.382886, 1.919927, 4.524449], [1.372382, 1.889734, 7.562058], [1.57725, 9.992157, 1.465032], [1.567356, 9.984094, 4.524449], [1.571769, 9.989826, 7.54728], [1.574345, 9.995763, 10.595135], [4.319347, 1.053452, -0.020287], [4.33224, 1.088483, 3.012046], [4.337154, 1.096054, 6.032598], [4.329472, 1.084525, 9.053476], [-1.396742, 10.825872, 2.992836], [-1.394794, 10.820959, 6.032598], [-1.401867, 10.825884, 9.083574], [-0.005878, 4.876048, 1.492899], [-0.001752, 4.830823, 4.524449], [-0.008239, 4.845198, 7.543349], [2.906129, 6.979761, 1.489845], [2.90128, 6.953729, 4.524449], [2.894757, 6.960082, 7.540903], [2.924621, 7.071639, 10.532361], [0.186987, 1.847514, 12.067461], [0.17774, 1.760923, 15.074913], [0.177897, 1.807842, 18.09151], [2.676882, 1.901712, 12.070295], [2.657158, 1.869027, 15.074913], [2.66952, 1.887031, 18.083655], [2.753217, 2.070023, -0.047569], [0.091071, 5.979012, 12.028384], [0.135324, 6.05225, 15.074913], [0.099467, 5.997213, 18.123847], [2.869573, 6.13545, 12.096599], [2.897963, 6.174111, 15.074913], [2.875973, 6.152503, 18.063656], [2.845702, 5.934713, -0.028305], [0.122741, 9.829557, 12.100441], [0.14248, 9.848016, 15.074913], [0.13221, 9.832387, 18.108979], [2.775913, 9.97561, 12.138136], [2.740309, 9.961091, 15.074913], [2.73411, 9.98263, 18.082065], [2.767776, 9.980723, -0.08069], [1.41807, 11.894719, 10.538463], [1.405895, 11.830036, 13.55916], [1.402491, 11.819822, 16.580869], [1.3961, 11.834596, 19.608624], [1.470728, 3.7577, 13.549897], [1.449574, 3.752887, 16.580869], [1.530082, 3.806833, 19.726105], [4.238658, 3.975442, 10.327236], [4.362785, 3.926559, 13.546468], [4.366775, 3.938039, 16.580869], [4.237071, 3.992989, 19.813949], [-1.147612, 7.943625, 13.575213], [-1.149983, 7.970535, 16.580869], [-1.188126, 7.900503, 19.598284], [1.324471, 8.028749, 10.615452], [1.323428, 8.109791, 13.575151], [1.329035, 8.120868, 16.580869], [1.32778, 8.075287, 19.592998], [-1.387656, 11.7491, 13.589807], [-1.397208, 11.716723, 16.580869], [-1.372039, 11.770676, 19.574282], [2.990286, 4.052694, 11.99803], [2.956943, 4.051447, 15.074913], [2.981926, 4.053116, 18.142467], [-0.023516, 7.890407, 12.069465], [-0.007329, 7.940137, 15.074913], [-0.023824, 7.90206, 18.105487], [-0.04, 7.874956, -0.007921], [1.35727, 1.820317, 10.582046], [1.316599, 1.761495, 13.581689], [1.304517, 1.725999, 16.580869], [1.35169, 1.796585, 19.57538], [1.540278, 10.003675, 13.586798], [1.546488, 10.00626, 16.580869], [1.536238, 9.990562, 19.57222], [4.323286, 1.010764, 12.069664], [4.294578, 0.975095, 15.074913], [4.309055, 0.974145, 18.091964], [-1.41005, 10.797675, 12.099407], [-1.430703, 10.770304, 15.074913], [-1.430156, 10.77962, 18.089993], [-1.413495, 10.788172, -0.048622], [0.034326, 4.901054, 10.516942], [0.068787, 4.975646, 13.571796], [0.063446, 4.992491, 16.580869], [0.03494, 4.926521, 19.646675], [2.953821, 7.209966, 13.570246], [2.958625, 7.216202, 16.580869], [2.930977, 7.096575, 19.628897]]}}, "run_times": ["r²SCAN relaxation of a strained layer in the DFT code, 2 runs (20 atoms): 29 to 58 s each on 16 vCPUs (AMD EPYC, Intel Xeon).", "r²SCAN bands and permittivity of a strained layer in the DFT code, 2 runs (20 atoms): 105 to 128 s each on 16 vCPUs (AMD EPYC, Intel Xeon).", "r²SCAN, HSE06, dielectric-dependent hybrid and spin–orbit levels of a strained layer in the DFT code, 2 runs (20 atoms): 66 to 80 s each on 16 vCPUs (AMD EPYC).", "r²SCAN relaxation of the superlattice (140 atoms): 101 s on 16 vCPUs (AMD EPYC)."]}